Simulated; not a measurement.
{"formula": "MgMn5S8", "space_group": "I-4m2", "property": "Bader charges", "method": {"name": "r²SCAN, with Bader's analysis of the density", "program": "our DFT code", "known_error": "In our tests on over 100 crystals, our DFT code's and VASP's mean charges of an element differed by 0.01 e in the median, and by about 0.3 e at most, in perchlorates, where our DFT code's match a calculation with all the electrons."}, "notes": ["Sites are numbered by element in the order of the structure's list, and are given only where an element's atoms differ by 0.05 e or more.", "A Bader charge is not an oxidation state: in a salt it's usually smaller, and in an alloy it also counts how the atoms share the space.", "Our own script averages the atoms' charges, and gives any maximum of the density on a bond between two like atoms of a non-metal or metalloid to those atoms.", "Electrons between the atoms, as in an electride, count as an atom's unless the density has a maximum there.", "The remaining notes are on the crystal's structure and ground state.", "Without a U, r²SCAN can turn an insulating sulfide or selenide with moments into a metal, as r²SCAN did GaV₄S₈ in our tests, though most such metals had no gap in HSE06 either.", "r²SCAN can give a metal moments that are too large, or that the real one lacks, and can choose the wrong order.", "r²SCAN's large moments on Mn made several metals' volumes over 5% too large in our tests."], "caution": "The crystal's structure or ground state is in some doubt; see the notes after the results.", "values": {"mean_charges_e": {"Mg": 1.67, "Mn": 1.34, "S": -1.04}, "charges_of_unlike_sites_e": {"Mn1": 1.24, "Mn2": 1.36, "S1": -0.99, "S2": -1.09}, "mean_basin_volumes_Å3": {"Mg": 6.3, "Mn": 10.9, "S": 25.7}}, "structure": {"cell": {"a": 7.434, "c": 9.643}, "sites": [["Mg", "2a", 0, 0, 0], ["Mn", "2c", 0, 0.5, 0.25], ["Mn", "8i", 0.2504, 0, 0.3751], ["S", "8i", 0.2273, 0, 0.6197], ["S", "8i", 0.2763, 0, 0.1323]], "relaxed_in": "r²SCAN", "starting_structure": "a calculated one from the Alexandria database"}, "ground_state": {"method": "r²SCAN", "program": "our DFT code", "energy_above_hull_meV_per_atom": 48, "magnetic_order": "ferrimagnetic", "kind_of_order_is_decided_in_this_method": false}, "notes_on_the_results": {"notes": ["The remaining notes are on the crystal's structure and ground state.", "The crystal's relaxation began in space group F-43m with 14 atoms in the primitive cell, and didn't keep that symmetry.", "The magnetic order is undecided, since the lowest states are too close to rank with confidence.", "Against the structure on which the magnetic orders were first compared, the lowest one's relaxation strains the crystal by up to 6.3% and shifts atoms by up to 0.06 Å."]}, "run_times": {"this_property": ["Our DFT code, r²SCAN single point with Bader charges (14 atoms, 7×7×7 k-mesh, spin-polarised): 55 s on 16 vCPUs (AMD EPYC)."]}}